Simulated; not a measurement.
{"material": "amorphous SiO₂/largely crystalline HfO₂ with an oxide layer of 50% Ce and 50% Y", "family": "dipole layers between amorphous silica and largely crystalline hafnia", "design": {"dopant": "Y", "codopant": "Ce", "share": 50}, "added_cations_1e14_per_cm2": {"Ce": 3.63, "Y": 3.63}, "method": "Learned potentials made this structure. NEP89 quenched the two films, and PET-MAD relaxed them, and then, with every mass set to 25 u, melted the middle of the stack at 5000 K, held it at 3200 K for 4.5 ps, cooled it to 1400 K in 9 ps and then to 100 K, and relaxed it. r²SCAN at 500 eV (PAW, Γ point, dipole correction) then relaxed it for up to 12 steps, towards 0.12 eV/Å. Atoms tagged 0 stayed where the potentials put them, and those tagged 2 moved as one body. The undoped stacks' and crystalline oxides' values were calculated beforehand in the DFT code, with the same PAW files. A threshold shift is the vacuum step of a blank, which is the same stack with a layer of HfO₂, less this stack's.", "check_against_measurements": "This method missed its check: for six elements, differences between mean shifts were 0.32 V off, where 0.25 was allowed and predicting no change gives 0.44. That supports a large change's direction, and not its size. The other quantities are unchecked. No measured shift was compared for Ce. Measured with Y alone, in other stacks: −0.14 V for 0.1 nm of its oxide, and −0.22 V for 0.7 nm (Zheng et al., IEEE Transactions on Electron Devices, 2022).", "limits": "There is no silicon channel, gate metal or fixed charge, and the layer was put at the interface by hand. The potentials have no explicit long-range electrostatics. PET-MAD's energies favour large dipoles more than r²SCAN's do, so it probably exaggerates differences between layers. The slab's free faces can set its gap. The melt's height is fixed by an assumed volume for each oxide, which the added thickness mostly repeats.", "note": "This is one small glass. Its step scatters from glass to glass by 0.6 to 1.2 V, depending on the layer, so only the mean of many is a prediction. A state's shares are as the DFT code divides it among the atoms, and another division would give other shares.", "zero_of_the_shifts": "The blank only adds HfO₂ to HfO₂, which should shift nothing, yet its vacuum step lies 0.26 ± 0.05 V from that of the stack with no layer, for an unknown cause. So the zero of these shifts is unsure by about that much, and those from the blank were mostly more negative than the measured ones.", "threshold_shift_of_all_cells_V": {"mean": -0.413, "standard_error": 0.062, "cells": 125, "mean_from_the_stack_with_no_layer": -0.145}, "r2SCAN": {"vacuum_step_hafnia_less_silica_eV": -0.247, "slab_gap_eV": 1.538, "highest_filled_state_shares": {"Si": 0.0, "O": 0.94, "Hf": 0.04, "Ce": 0.01, "Y": 0.01}, "lowest_empty_state_shares": {"Si": 0.0, "O": 0.04, "Hf": 0.0, "Ce": 0.95, "Y": 0.0}, "threshold_shift_V": -0.993, "largest_force_left_eV_per_angstrom": 0.077, "dopants": {"Ce": {"effective_coordination_number": 4.77, "oxygen_bond_angstrom": 2.207, "share_of_its_oxygens_on_Si": 0.41, "share_of_its_oxygens_on_Hf": 0.41}, "Y": {"effective_coordination_number": 5.16, "oxygen_bond_angstrom": 2.244, "share_of_its_oxygens_on_Si": 0.47, "share_of_its_oxygens_on_Hf": 0.53}}, "Si_O_Si_bridges": 41, "oxygens_on_one_Si": 14, "O_O_bonds": 0}, "structure_from_the_learned_potentials": {"cell_angstrom": [10.5, 10.5, 29.0], "elements": "Si Si O O O O Si Si O Si Si Si O O Si O O O O O Si Si Si O Si Si O O Si Si O Si O O O O O Si Si O O O O O O O O O O O Si O Si O O O Si O O O Si O O O O O O O O Si Si O O O O O Hf Hf Hf O O O Hf O O O O O Hf O Hf O Hf O O O O Hf O O Hf O Hf Hf Hf O O Hf Hf O Hf O O O O O Hf O O O O O Hf Hf Hf O Hf O Hf O O O O O O Hf O O O O O Hf O Hf Ce O O Y O O Ce Y O Y O O O O O Y O O Ce O O Ce", "tags": "1110111010001000001010101001111100010000111001100100101001011110011001011121111112121222212121211222122211121122221211122121211222111122222211211111111111111111111111", "positions_angstrom": [[0.47, 0.684, 10.855], [8.252, 0.936, 9.14], [2.376, 5.844, 9.531], [2.651, 1.291, 7.087], [0.672, 10.171, 12.125], [5.545, 8.623, 12.039], [3.948, 8.381, 12.193], [8.625, 1.405, 5.978], [2.394, 9.183, 16.661], [2.862, 2.906, 7.018], [1.826, 6.92, 8.371], [10.411, 3.842, 5.928], [2.632, 2.158, 13.179], [6.499, 3.457, 7.251], [7.624, 4.631, 7.295], [4.256, 3.054, 6.096], [7.015, 5.874, 6.471], [8.949, 10.359, 5.555], [9.595, 4.274, 14.68], [7.37, 8.236, 5.43], [7.244, 2.516, 11.677], [3.783, 0.12, 7.125], [3.476, 4.533, 9.708], [3.461, 9.398, 6.094], [6.85, 7.789, 11.468], [7.291, 8.768, 8.636], [8.755, 1.414, 7.621], [1.593, 5.966, 16.302], [1.882, 3.061, 12.123], [6.657, 5.011, 10.088], [5.822, 2.086, 12.265], [6.548, 3.681, 16.57], [2.096, 7.242, 5.225], [6.136, 8.044, 7.746], [7.091, 1.838, 5.492], [4.723, 9.073, 18.134], [9.135, 4.276, 6.841], [0.604, 6.722, 5.712], [6.324, 7.329, 6.282], [3.176, 3.6, 8.476], [3.113, 9.35, 13.244], [9.152, 6.962, 15.114], [7.271, 4.156, 11.33], [7.843, 4.937, 8.859], [9.776, 2.42, 5.346], [7.604, 8.338, 10.138], [10.091, 6.006, 11.586], [1.421, 3.504, 6.511], [3.222, 7.095, 7.547], [0.988, 7.829, 13.461], [3.409, 7.758, 6.069], [8.639, 8.682, 7.677], [1.428, 9.398, 13.357], [4.869, 7.239, 5.56], [3.553, 6.838, 12.441], [10.0, 7.893, 5.447], [8.78, 8.806, 6.028], [1.7, 0.316, 9.859], [7.026, 10.352, 8.884], [6.333, 6.403, 10.82], [5.234, 5.63, 14.851], [6.566, 5.515, 13.906], [2.874, 3.923, 11.084], [5.224, 0.85, 6.9], [3.758, 9.966, 8.586], [8.113, 3.41, 17.03], [5.091, 4.659, 9.67], [0.204, 5.249, 5.091], [0.657, 6.54, 7.329], [2.553, 9.502, 9.557], [5.748, 2.313, 6.379], [7.563, 2.003, 10.134], [9.082, 5.892, 19.482], [5.835, 3.336, 17.99], [7.982, 2.4, 23.903], [8.399, 2.304, 12.788], [10.139, 4.273, 19.831], [5.04, 4.005, 19.803], [5.199, 7.733, 19.734], [1.071, 5.849, 20.209], [0.429, 2.007, 15.352], [2.733, 5.904, 23.897], [10.009, 7.684, 19.64], [10.424, 2.402, 23.846], [6.27, 0.688, 18.328], [7.984, 5.898, 23.898], [2.726, 9.403, 23.901], [10.378, 7.655, 21.889], [9.129, 7.652, 23.476], [0.925, 9.991, 14.773], [6.542, 9.399, 22.376], [1.039, 9.48, 20.123], [9.13, 0.649, 23.478], [2.579, 2.687, 16.591], [7.655, 4.146, 22.086], [9.177, 8.214, 17.576], [3.259, 0.621, 18.364], [3.876, 0.651, 23.476], [5.128, 0.65, 21.891], [7.657, 0.647, 22.09], [1.962, 0.723, 16.14], [5.129, 7.649, 21.889], [3.876, 7.652, 23.473], [3.879, 4.152, 23.478], [10.242, 0.644, 19.639], [6.363, 9.448, 20.239], [0.794, 4.069, 18.194], [1.293, 5.904, 22.37], [7.502, 9.517, 18.4], [5.865, 5.813, 20.22], [6.542, 5.898, 22.375], [7.656, 7.651, 22.088], [5.128, 4.15, 21.893], [10.38, 0.651, 21.89], [3.836, 0.654, 15.337], [10.425, 5.904, 23.843], [2.006, 5.81, 18.325], [3.232, 8.762, 10.791], [6.412, 2.483, 20.295], [2.406, 7.655, 22.082], [2.408, 0.654, 22.085], [8.994, 9.403, 19.901], [6.542, 2.397, 22.376], [7.568, 2.192, 18.631], [1.29, 9.404, 22.371], [3.867, 2.314, 20.073], [4.805, 0.465, 19.76], [10.42, 9.404, 23.846], [1.293, 2.403, 22.373], [2.731, 2.403, 23.902], [1.072, 2.353, 20.253], [3.414, 7.1, 18.971], [1.008, 7.657, 18.266], [9.101, 2.513, 19.864], [5.167, 9.399, 23.844], [9.13, 4.148, 23.474], [5.173, 2.399, 23.85], [5.175, 5.903, 23.849], [7.978, 9.4, 23.909], [2.407, 4.153, 22.086], [6.44, 2.672, 15.33], [2.361, 2.477, 18.683], [10.379, 4.149, 21.888], [2.593, 9.075, 18.731], [8.599, 5.657, 13.221], [6.822, 7.532, 18.46], [1.28, 4.322, 12.988], [4.616, 2.332, 14.03], [4.98, 7.184, 15.229], [1.484, 8.342, 9.052], [1.524, 6.284, 11.91], [8.798, 2.325, 14.885], [3.374, 4.386, 18.73], [0.473, 7.928, 16.005], [3.759, 9.349, 20.38], [9.592, 0.477, 10.005], [7.917, 7.62, 12.63], [6.913, 9.21, 16.353], [6.058, 5.196, 16.308], [4.649, 9.229, 15.99], [0.745, 2.234, 11.29], [8.781, 0.658, 18.104], [7.524, 7.162, 16.409], [4.114, 4.51, 14.593], [0.905, 0.919, 17.998], [1.319, 3.968, 15.334]]}, "structure_after_r2SCAN": {"cell_angstrom": [10.5, 10.5, 29.0], "elements": "Si Si O O O O Si Si O Si Si Si O O Si O O O O O Si Si Si O Si Si O O Si Si O Si O O O O O Si Si O O O O O O O O O O O Si O Si O O O Si O O O Si O O O O O O O O Si Si O O O O O Hf Hf Hf O O O Hf O O O O O Hf O Hf O Hf O O O O Hf O O Hf O Hf Hf Hf O O Hf Hf O Hf O O O O O Hf O O O O O Hf Hf Hf O Hf O Hf O O O O O O Hf O O O O O Hf O Hf Ce O O Y O O Ce Y O Y O O O O O Y O O Ce O O Ce", "tags": "1110111010001000001010101001111100010000111001100100101001011110011001011121111112121222212121211222122211121122221211122121211222111122222211211111111111111111111111", "positions_angstrom": [[0.463, 0.694, 10.812], [8.245, 0.936, 9.123], [2.39, 5.844, 9.518], [2.651, 1.291, 7.087], [0.675, 10.165, 12.061], [5.58, 8.652, 11.974], [3.989, 8.378, 12.127], [8.625, 1.405, 5.978], [2.514, 9.134, 16.505], [2.862, 2.906, 7.018], [1.826, 6.92, 8.371], [10.411, 3.842, 5.928], [2.59, 2.128, 13.139], [6.499, 3.457, 7.251], [7.624, 4.631, 7.295], [4.256, 3.054, 6.096], [7.015, 5.874, 6.471], [8.949, 10.359, 5.555], [9.52, 4.13, 14.528], [7.37, 8.236, 5.43], [7.213, 2.471, 11.603], [3.783, 0.12, 7.125], [3.484, 4.529, 9.71], [3.461, 9.398, 6.094], [6.903, 7.797, 11.474], [7.291, 8.768, 8.636], [8.755, 1.414, 7.621], [1.68, 5.902, 16.168], [1.845, 3.06, 12.109], [6.677, 5.005, 10.101], [5.764, 2.099, 12.15], [6.634, 3.635, 16.431], [2.096, 7.242, 5.225], [6.136, 8.044, 7.746], [7.091, 1.838, 5.492], [4.869, 9.005, 17.975], [9.135, 4.276, 6.841], [0.604, 6.722, 5.712], [6.324, 7.329, 6.282], [3.176, 3.6, 8.476], [3.143, 9.366, 13.143], [9.343, 6.792, 14.964], [7.306, 4.122, 11.314], [7.843, 4.937, 8.859], [9.776, 2.42, 5.346], [7.631, 8.325, 10.123], [10.203, 6.054, 11.433], [1.421, 3.504, 6.511], [3.222, 7.095, 7.547], [1.056, 7.82, 13.355], [3.409, 7.758, 6.069], [8.639, 8.682, 7.677], [1.466, 9.39, 13.262], [4.869, 7.239, 5.56], [3.654, 6.828, 12.403], [10.0, 7.893, 5.447], [8.78, 8.806, 6.028], [1.7, 0.321, 9.826], [7.026, 10.352, 8.884], [6.404, 6.386, 10.86], [5.362, 5.615, 14.713], [6.715, 5.501, 13.798], [2.862, 3.928, 11.082], [5.224, 0.85, 6.9], [3.758, 9.966, 8.586], [8.201, 3.339, 16.864], [5.097, 4.678, 9.693], [0.204, 5.249, 5.091], [0.657, 6.54, 7.329], [2.544, 9.498, 9.536], [5.748, 2.313, 6.379], [7.522, 2.029, 10.044], [9.222, 5.821, 19.359], [5.932, 3.261, 17.838], [8.132, 2.315, 23.735], [8.37, 2.111, 12.659], [10.272, 4.192, 19.676], [5.162, 3.926, 19.653], [5.339, 7.649, 19.559], [1.221, 5.756, 20.042], [0.396, 1.932, 15.302], [2.882, 5.82, 23.729], [10.151, 7.604, 19.519], [10.574, 2.318, 23.678], [6.399, 0.613, 18.153], [8.134, 5.814, 23.73], [2.876, 9.319, 23.732], [10.528, 7.571, 21.721], [9.279, 7.567, 23.308], [0.958, 9.962, 14.678], [6.692, 9.315, 22.208], [1.175, 9.403, 19.979], [9.28, 0.564, 23.31], [2.634, 2.634, 16.422], [7.805, 4.062, 21.918], [9.289, 8.146, 17.366], [3.405, 0.559, 18.191], [4.026, 0.566, 23.308], [5.278, 0.565, 21.723], [7.807, 0.563, 21.922], [2.046, 0.666, 16.005], [5.278, 7.564, 21.721], [4.026, 7.568, 23.305], [4.028, 4.067, 23.31], [10.367, 0.565, 19.492], [6.505, 9.363, 20.061], [0.899, 4.006, 17.997], [1.442, 5.82, 22.202], [7.628, 9.442, 18.226], [5.998, 5.732, 20.036], [6.692, 5.814, 22.207], [7.806, 7.566, 21.92], [5.278, 4.065, 21.725], [10.529, 0.566, 21.722], [3.918, 0.616, 15.2], [10.575, 5.819, 23.675], [2.148, 5.752, 18.184], [3.223, 8.692, 10.73], [6.541, 2.397, 20.123], [2.556, 7.57, 21.914], [2.557, 0.569, 21.916], [9.129, 9.312, 19.729], [6.691, 2.312, 22.208], [7.69, 2.115, 18.465], [1.44, 9.32, 22.203], [3.991, 2.238, 19.924], [4.946, 0.396, 19.602], [10.57, 9.32, 23.677], [1.443, 2.318, 22.205], [2.881, 2.319, 23.734], [1.201, 2.292, 20.079], [3.55, 7.041, 18.788], [1.128, 7.594, 18.128], [9.226, 2.446, 19.69], [5.317, 9.315, 23.675], [9.279, 4.064, 23.305], [5.323, 2.315, 23.682], [5.325, 5.819, 23.681], [8.127, 9.315, 23.74], [2.557, 4.068, 21.918], [6.481, 2.626, 15.19], [2.505, 2.401, 18.534], [10.529, 4.064, 21.72], [2.721, 9.017, 18.58], [8.721, 5.614, 13.069], [6.945, 7.458, 18.245], [1.227, 4.311, 12.964], [4.601, 2.343, 13.951], [5.142, 7.176, 15.081], [1.474, 8.359, 9.002], [1.624, 6.248, 11.895], [8.767, 2.166, 14.747], [3.49, 4.311, 18.585], [0.586, 7.874, 15.896], [3.899, 9.28, 20.211], [9.578, 0.481, 9.986], [7.969, 7.644, 12.636], [7.05, 9.186, 16.162], [6.161, 5.158, 16.178], [4.779, 9.224, 15.861], [0.725, 2.248, 11.238], [8.91, 0.584, 17.952], [7.642, 7.134, 16.186], [4.239, 4.522, 14.424], [1.037, 0.818, 17.865], [1.166, 3.904, 15.366]]}, "run_times": ["melt and quench of 2 cells with the learned potential PET-MAD, 64 runs (166 atoms): 2,122 to 6,489 s each on 4 vCPUs (AMD EPYC, Intel Xeon).", "r²SCAN relaxation, 128 runs (166 atoms): 437 to 18,633 s each on 16 vCPUs (AMD EPYC, Intel Xeon).", "HSE06 single point, 4 runs (166 atoms): 492 to 839 s each on 16 vCPUs (AMD EPYC)."]}